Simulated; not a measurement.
{"formula": "ScHf6N8", "space_group": "Fm-3m", "property": "electric field gradients and quadrupole couplings", "method": {"name": "r²SCAN", "program": "dft", "known_error": "In our tests on 74 crystals, 83 quadrupole couplings of various elements lay typically 10% from the measured ones, and within 25% four times in five, though small ones can be far off."}, "notes": ["The gradients are for atoms at rest. Vzz is the tensor's principal value of largest size. A coupling is the size of eQVzz/h, for the isotope's tabulated quadrupole moment Q (Stone, IAEA, INDC(NDS)-0833, 2021). A site's number counts its element's sites in the structure's order.", "Spin–orbit coupling is left out, which can move the gradients at and beside Hf. In our tests it moved some heavy elements' by next to nothing, and Bi's in Bi₂Se₃ by over half."], "caution": "Some of these results are doubtful; see the notes after them.", "values": {"sites": {"Sc": {"Vzz_1e21_V_per_m2": 0.0}, "Hf": {"Vzz_1e21_V_per_m2": 6.19, "asymmetry": 0.95, "isotope": "177Hf", "quadrupole_coupling_size_MHz": 504, "highest_NQR_line_MHz": 97.5}, "N1": {"Vzz_1e21_V_per_m2": 0.0}, "N2": {"Vzz_1e21_V_per_m2": -1.31, "asymmetry": 0.0, "Vzz_axis": "along ⟨100⟩ (towards a neighbouring Sc)", "isotope": "14N", "quadrupole_coupling_size_MHz": 0.649, "highest_NQR_line_MHz": 0.487}}}, "structure": {"cell": {"a": 8.97}, "sites": [["Sc", "4a", 0, 0, 0], ["Hf", "24d", 0, 0.25, 0.25], ["N", "8c", 0.25, 0.25, 0.25], ["N", "24e", 0.2425, 0, 0]], "relaxed_in": "r²SCAN", "starting_structure": "a calculated one from the Alexandria database"}, "ground_state": {"method": "r²SCAN", "program": "dft", "energy_above_hull_meV_per_atom": 28, "magnetic_order": "none"}, "notes_on_the_results": {"notes": ["By Löwdin's projections, N2's p orbital along the axis of Vzz holds 1.44 electrons, and the two across it 1.41 each on average. These counts move charge from anions to cations, so they compare only between sites with like neighbours, and to about 0.03 electron. In our tests an imbalance of under 0.2 electron followed the gradient poorly.", "At Hf, a coarser mesh of k-points may change the gradient by up to a quarter, or by 0.04 × 10²¹ V/m² where it is small.", "Where the asymmetry is near 1, Vzz's sign and axis say little."]}, "run_times": {"this_property": ["r²SCAN single point with electric field gradients, 2 runs (15 atoms): 13 s (8×8×8 k-mesh) and 24 s (1,024 k-points) on 4 vCPUs (AMD EPYC).", "r²SCAN single point (15 atoms, 8×8×8 k-mesh): 22 s on 4 vCPUs (AMD EPYC).", "Together these used 3.9 vCPU-minutes."]}}